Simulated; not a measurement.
{"formula": "Rb2WBr5Cl", "space_group": "Fmm2", "property": "refractive index and optical absorption", "method": {"name": "r²SCAN+U+rVV10 by independent particles, moved to HSE06's gap, without excitons, local fields, phonons or spin–orbit coupling", "program": "dft", "known_error": "We have no test on magnets, and in our tests on 54 other crystals with direct gaps over 1.2 eV, it missed the refractive index measured below the gap by 3% on average."}, "notes": ["In a magnet one shift for all transitions is crude, and those within an ion's own shell, which colour many such crystals, are missing. If p, d or f levels of W form a band edge, spin–orbit coupling mixes them, which can brighten a weak or forbidden transition, though not one that parity forbids, and can shrink the spread between polarisations.", "Spin–orbit coupling, which is left out, may change the gap and this spectrum.", "The onsets share the error of HSE06's gap. In our one test on a magnet of a 4d or 5d metal HSE06's gap was about 2 eV wider than the measured one, and in 44 magnetic insulators of 3d metals it missed by 0.7 eV on average.", "The remaining notes are on the crystal's structure and ground state.", "The magnetic orders were compared without spin–orbit coupling, which is strong on W, and can change which is lowest.", "r²SCAN+U+rVV10 can choose the wrong magnetic order, or give one to a crystal that really has none.", "With a U, an order of the d orbitals can distort a crystal far more than it really does."], "caution": "The crystal's structure or ground state is in some doubt; see the notes after the results.", "values": {"refractive_index_at_long_wavelengths": 2.02, "electronic_permittivity": 4.1, "refractive_index_at_589_nm": 2.28, "refractive_index_at_589_nm_by_polarisation": {"along a": 2.48, "along b": 2.04, "along c": 2.3}, "birefringence_at_long_wavelengths": 0.117, "birefringence_at_589_nm": 0.443, "abbe_number": null, "onset_of_direct_absorption_at_1_per_μm_eV": 1.88, "onset_above_band_gap_eV": 0.7, "onset_of_direct_absorption_at_10_per_μm_eV": 3.4, "direct_absorption_at_589_nm_per_μm": 4.5, "efficiency_of_an_ideal_solar_cell_0.5_μm_thick_by_direct_absorption_percent": 17.5}, "structure": {"cell": {"a": 10.269, "b": 10.808, "c": 10.133}, "sites": [["Rb", "8b", 0.25, 0.25, 0], ["W", "4a", 0, 0, 0.2483], ["Br", "4a", 0, 0, 0.4984], ["Br", "8c", 0, 0.2396, 0.2492], ["Br", "8d", 0.2472, 0, 0.2514], ["Cl", "4a", 0, 0, 0.014]], "relaxed_in": "r²SCAN+U+rVV10 (U = 3 eV on W)", "starting_structure": "a calculated one from the Alexandria database"}, "ground_state": {"method": "r²SCAN+U+rVV10", "program": "dft", "energy_above_hull_meV_per_atom": 1, "magnetic_order": "antiferromagnetic"}, "notes_on_the_results": {"notes": ["Every transition is moved down by 0.27 eV, which makes the least direct gap 1.19 eV, as in HSE06. That is also its band gap.", "The transition across r²SCAN+U+rVV10's least direct gap is forbidden or nearly so: its Kane energy 2|p|²/m is under 0.01 eV. The first transition at that point whose mean Kane energy is 1 eV or more lies 0.93 eV higher.", "Direct absorption that is under 1 per μm, but can still matter in a thick piece, begins at the least direct gap of 1.19 eV.", "Some polarisation reaches 1 per μm at 1.54 eV, and at 3.36 eV all of them do, a spread of 1.83 eV. By axis, it is first reached at 1.87 eV along a, 3.36 eV along b and 1.54 eV along c.", "Up to 8 eV, the mean ε₂, smoothed by 0.1 eV, has peaks of 1.1 at 2.6 eV, 1.7 at 3.5 eV and 2.8 at 5.3 eV.", "Light of 589 nm lies above the direct gap, so the index there is the real part of a complex one, which we haven't tested and which can change fast with the wavelength. The mean index doesn't rise from 656 nm to 486, where it is 2.20 and 2.15, so it has no Abbe number.", "Sunlight (AM1.5G) offers 40.7 mA/cm² above the band gap of 1.19 eV, of which a film 500 nm thick on a mirror, with no reflection at its front, absorbs 21.7. With only the radiative loss of a perfect absorber with that gap, a film's efficiency would be 17.5%.", "The remaining notes are on the crystal's structure and ground state.", "The crystal's relaxation began in space group I4mm with 9 atoms in the primitive cell, and didn't keep that symmetry.", "The gap in r²SCAN+U+rVV10 may be too narrow, but a U on Mo or W can also open a gap in a crystal that is really a metal."]}, "run_times": {"this_property": ["HSE06 single point with band energies (18 atoms, 16 k-points, bands at 4 k-points, spin-polarised): 3.3 min on 16 vCPUs (Intel Xeon).", "HSE06 single point with band energies (18 atoms, 16 k-points, bands at 4 k-points, spin-polarised): 71 s on 32 vCPUs (Intel Xeon).", "PBEsol+U single point, 2 runs (18 atoms, 4 k-points, spin-polarised): 16 s each on 4 vCPUs (Intel Xeon).", "PBEsol+U search for the lowest filling of the orbitals (18 atoms, 4 k-points, spin-polarised, light settings): 5.3 min on 4 vCPUs (Intel Xeon).", "r²SCAN+U+rVV10 single point with independent-particle optics (18 atoms, 72 k-points, 36-point k-mesh for the optics, 182 bands, k·p interpolation between the k-points, spin-polarised): 2.1 min on 16 vCPUs (Intel Xeon).", "r²SCAN+U+rVV10 single point with independent-particle optics (18 atoms, 72 k-points, 1 k-point for the optics, 39 empty bands, spin-polarised): 1.7 min on 16 vCPUs (Intel Xeon).", "Together these used 2.9 vCPU-hours."]}}